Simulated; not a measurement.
{"series": "CH3CH(CH3)NCHCH* → CH3CH(CH3)N* + C2H2*, on the clean faces of conductors", "what_changes": "the face", "about": "These values are gathered from the members' own records, and the series may have further members that aren't given here. A pair of members is compared in the methods that have both. The methods disagree on it if two put it in opposite orders, each by more than any stated margin, and it's otherwise too close to tell if one is within that margin. Signs are counted likewise. A percentage is null where the mean size is within the margin. Agreement between methods doesn't show that they're right.", "quantities": [{"quantity": "the reaction's energy, in eV", "methods_and_checks": ["Plane-wave PAW DFT. rev-vdW-DF2 made the structures and vibrations, from starts that learned potentials proposed, and r²SCAN+rVV10, optB88-vdW and RPBE are single points on those structures. optB88-vdW is close kin to rev-vdW-DF2, so their agreement shows little, and RPBE has no dispersion, so it binds large fragments too weakly. A star marks what is adsorbed. Each fragment is alone in its cell on a clean face, where a film that grows is crowded and rough. Energies are electronic, with no zero-point energy unless they say so. Against 9 binding energies of H, O and small molecules on Ru, Rh and Ir, derived from measurements, the mean absolute error was 0.33 eV (29% of the mean size) in rev-vdW-DF2, 0.49 (43%) in r²SCAN+rVV10, 0.33 (29%) in optB88-vdW and 0.29 (25%) in RPBE. In rev-vdW-DF2, all of them were too strong. RPBE's error is mostly that of NH₃ and two alkanes, which it binds too weakly or not at all. In rev-vdW-DF2, 7 differences between them of over 0.2 eV (0.61 on average) were 25% off, and 100% had the right sign. So rev-vdW-DF2 missed our pass mark (0.2 eV and 25%, with differences under 50% off and 85% right in sign). Trends between faces are barely tested. No measured case had a halogen, a precursor or a large ligand, or was on Mo or a compound."], "members": [{"member": "NiSi(111)", "rev-vdW-DF2": -0.1, "r²SCAN+rVV10": -0.23, "optB88-vdW": -0.1, "RPBE": -0.02}, {"member": "Ni₂Al₃(10-11)", "rev-vdW-DF2": -0.52, "r²SCAN+rVV10": -0.64, "optB88-vdW": -0.6, "RPBE": -0.19}], "agreement": {"margin": 0.05, "all methods but RPBE": {"on_each_member's_sign": {"agree": 2, "disagree": 0}, "on_each_pair's_order": {"agree": 1, "disagree": 0}}, "all methods": {"on_each_member's_sign": {"agree": 1, "disagree": 0, "too_close_to_tell": 1}, "on_each_pair's_order": {"agree": 1, "disagree": 0}}, "r²SCAN+rVV10 against rev-vdW-DF2": {"on_each_member's_sign": {"agree": 2, "disagree": 0}, "on_each_pair's_order": {"agree": 1, "disagree": 0}, "mean_difference": -0.125, "mean_absolute_difference_as_percent_of_the_mean_size": 40.3, "mean_absolute_difference_in_changes_between_members_as_percent_of_their_mean_size": 2.4}, "optB88-vdW against rev-vdW-DF2": {"on_each_member's_sign": {"agree": 2, "disagree": 0}, "on_each_pair's_order": {"agree": 1, "disagree": 0}, "mean_difference": -0.04, "mean_absolute_difference_as_percent_of_the_mean_size": 12.9, "mean_absolute_difference_in_changes_between_members_as_percent_of_their_mean_size": 19.0}, "RPBE against rev-vdW-DF2": {"on_each_member's_sign": {"agree": 1, "disagree": 0, "too_close_to_tell": 1}, "on_each_pair's_order": {"agree": 1, "disagree": 0}, "mean_difference": 0.205, "mean_absolute_difference_as_percent_of_the_mean_size": 66.1, "mean_absolute_difference_in_changes_between_members_as_percent_of_their_mean_size": 59.5}}}, {"quantity": "the barrier, as the rise from the reactants to the highest of them, the top and the products, in eV", "methods_and_checks": ["Plane-wave PAW DFT. rev-vdW-DF2 made the structures and vibrations, from starts that learned potentials proposed, and r²SCAN+rVV10, optB88-vdW and RPBE are single points on those structures. optB88-vdW is close kin to rev-vdW-DF2, so their agreement shows little, and RPBE has no dispersion, so it binds large fragments too weakly. A star marks what is adsorbed. Each fragment is alone in its cell on a clean face, where a film that grows is crowded and rough. Energies are electronic, with no zero-point energy unless they say so. Against 15 barriers of small molecules on Ru, Rh, Ir and NiAl, derived from measurements (three are those of functionals that match molecular beams, one of them RPBE), the mean absolute error was 0.41 eV (46% of the mean size) in rev-vdW-DF2, 0.50 (55%) in r²SCAN+rVV10, 0.35 (39%) in optB88-vdW and 0.16 (18%) in RPBE. On average rev-vdW-DF2 put the 7 from the gas 0.56 eV (77%) too low, the 5 splittings on the surface 0.29 eV (31%) too low and the 3 recombinations 0.28 eV (22%) too high. In rev-vdW-DF2, 29 differences between them of over 0.2 eV (0.87 on average) were 58% off, and 86% had the right sign. So rev-vdW-DF2 missed our pass mark (0.2 eV and 25%, with differences under 50% off and 85% right in sign). RPBE met it. Trends between faces are barely tested. No measured case had a halogen, a precursor or a large ligand, or was on Mo or a silicide."], "members": [{"member": "NiSi(111)", "note": "The top moves an atom of the slab by 0.8 Å, so it doesn't simply lie on the face as that was cut.", "rev-vdW-DF2": 1.34, "r²SCAN+rVV10": 1.41, "optB88-vdW": 1.35, "RPBE": 1.54}, {"member": "Ni₂Al₃(10-11)", "rev-vdW-DF2": 1.29, "r²SCAN+rVV10": 1.26, "optB88-vdW": 1.27, "RPBE": 1.57}], "agreement": {"margin": 0.05, "all methods but RPBE": {"on_each_member's_sign": {"agree": 2, "disagree": 0}, "on_each_pair's_order": {"agree": 0, "disagree": 0, "too_close_to_tell": 1}}, "all methods": {"on_each_member's_sign": {"agree": 2, "disagree": 0}, "on_each_pair's_order": {"agree": 0, "disagree": 0, "too_close_to_tell": 1}}, "r²SCAN+rVV10 against rev-vdW-DF2": {"on_each_member's_sign": {"agree": 2, "disagree": 0}, "on_each_pair's_order": {"agree": 0, "disagree": 0, "too_close_to_tell": 1}, "mean_difference": 0.02, "mean_absolute_difference_as_percent_of_the_mean_size": 3.8, "mean_absolute_difference_in_changes_between_members_as_percent_of_their_mean_size": 200.0}, "optB88-vdW against rev-vdW-DF2": {"on_each_member's_sign": {"agree": 2, "disagree": 0}, "on_each_pair's_order": {"agree": 0, "disagree": 0, "too_close_to_tell": 1}, "mean_difference": -0.005, "mean_absolute_difference_as_percent_of_the_mean_size": 1.1, "mean_absolute_difference_in_changes_between_members_as_percent_of_their_mean_size": 60.0}, "RPBE against rev-vdW-DF2": {"on_each_member's_sign": {"agree": 2, "disagree": 0}, "on_each_pair's_order": {"agree": 0, "disagree": 0, "too_close_to_tell": 1}, "mean_difference": 0.24, "mean_absolute_difference_as_percent_of_the_mean_size": 18.3, "mean_absolute_difference_in_changes_between_members_as_percent_of_their_mean_size": 160.0}}}]}